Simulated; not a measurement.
{"formula": "BaBiO3", "space_group": "Pm-3m", "property": "surface energy and work function", "of": {"face": "(1 0 0)", "terminations": ["BaO, with BiO2 at 2.19 Å beneath it as cut", "BiO2, with BaO at 2.19 Å beneath it as cut"]}, "method": {"name": "r²SCAN on a slab", "program": "dft", "known_error": "In our r²SCAN tests, work functions were 0.2 eV too low on average and up to 0.7 (37 faces of 16 crystals), and five elements' mean surface energies within 21% of measurement; compounds' are untested."}, "notes": ["The surface stress is rough: in our test on one face of a metal, it went from 0.8 to 1.9 N/m with the mesh and the thickness.", "The cut breaks 21.0 Ba–O (3.09 Å) and 5.2 Bi–O (2.18 Å) bonds per nm², for the two new faces together.", "The slab's two sides differ, so its energy and stress are their means, and any pair of numbers is in the order of the terminations.", "The slab is bare and stoichiometric. A learned potential (PET-OMat) chose its cut and starting positions, from which r²SCAN relaxed it, with its middle held. A reconstruction may have been missed, and no other thickness was tried.", "The values leave out spin–orbit coupling."], "caution": "The crystal's structure or ground state is in some doubt; see the notes after the results.", "structure": {"cell": {"a": 4.369}, "sites": [["Ba", "1a", 0, 0, 0], ["Bi", "1b", 0.5, 0.5, 0.5], ["O", "3c", 0, 0.5, 0.5]], "relaxed_in": "r²SCAN", "starting_structure": "a calculated one from the Materials Project", "slab": {"atoms": 20, "thickness_A": 17.5, "surface_cell": {"a": 4.37, "b": 4.37, "gamma": 90.0}}}, "values": {"mean_surface_energy_J_per_m2": 0.74, "work_function_eV": [2.41, 4.64], "mean_tensile_surface_stress_averaged_over_directions_N_per_m": 1.3, "outer_atoms_move_out_from_slab_middle_A": [{"Ba": -0.25, "O": 0.04}, {"Bi": -0.1, "O": -0.31}]}, "ground_state": {"method": "r²SCAN", "program": "dft", "energy_above_hull_meV_per_atom": 27, "magnetic_order": "none"}, "notes_on_the_results": {"notes": ["Another cut of this face gives 0.66 J/m².", "The remaining notes are on the crystal's structure and ground state.", "The crystal lies 27 meV per atom above another structure of this formula, a measured one (COD 2100570) in space group C2/m.", "By the formula's charges, its Bi has a partly filled s shell, so in the real crystal those ions may split into two valences and open a gap. In our tests BaBiO₃, SrBiO₃ and BiO₂ were metals with one Bi site, but had gaps in lower forms with two."]}, "run_times": {"this_property": ["The learned potential PET-OMat, first guess at the structure, which DFT may not use (5 atoms): 8 s on 4 vCPUs (AMD EPYC).", "The learned potential PET-OMat, screening and relaxations of candidate slabs, 3 runs (at most 112 atoms): from 52 s (1 face) to 3.9 min (7 faces) on 16 vCPUs, summing to 6.0 min.", "r²SCAN relaxation in a fixed cell (25 atoms, 54 k-points, cell with vacuum, 6 steps): 4.0 min on 4 vCPUs (Intel Xeon Platinum 8488C).", "r²SCAN relaxation in a fixed cell, 5 runs (cell with vacuum): from 19 s (20 atoms, 81 k-points, 5 steps) to 2.7 min (60 atoms, 20 k-points, 6 steps) on 16 vCPUs (AMD EPYC), summing to 8.7 min.", "r²SCAN single point, 7 runs: from 17 s (20 atoms, 169 k-points, cell with vacuum) to 1.9 min (60 atoms, 42 k-points, cell with vacuum) on 16 vCPUs (AMD EPYC), summing to 8.1 min.", "r²SCAN single point, 4 runs: from 16 s (5 atoms, 2,535 k-points) to 40 s (5 atoms, 2,457 k-points) on 4 vCPUs, summing to 2.2 min.", "Together these used 6.5 vCPU-hours.", "These runs were for 6 cuts of its faces together."]}}